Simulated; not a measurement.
{"property": "charge levels of a point defect", "host": "rutile TiO₂", "formula": "TiO2", "space_group": "P4_2/mnm", "defect": "F on a site of O", "symbol": "F_O", "method": "The defects' values and the gaps are calculated by DFT, and not measured. The main ones are the hybrid HSE06's, with r²SCAN's beside them where those were obtained. The program is the DFT code, a plane-wave PAW code, at 420 eV, with one mean-value k-point in each supercell. In every functional the cell is held at r²SCAN's lattice, and the host's sites and the distances between them are r²SCAN's. At each charge r²SCAN relaxed many starts in the small cell (sites, bonds made or broken, spins and random moves), and the best of those in the main cell. HSE06 then relaxed the best few at the charges that might be stable, with further starts where a carrier might settle on one atom. Charged cells have Kumagai and Oba's correction (Phys. Rev. B 89, 195205), by our own code, with the static permittivity. Band edges are the perfect crystal's in the same functional, a hybrid's from a coarse mesh plus r²SCAN's change to a fine one, and they aren't shifted to the measured gap. As a check of the size, r²SCAN's lowest structures were relaxed again in the large cell. There is no spin–orbit coupling, dispersion term or vibrational energy. Each run's spin is collinear and fixed. Open shells with no net spin were tried only on dangling bonds in a covalent crystal, or where some moments had turned over by themselves. Holes on separate anions were mostly tried only with parallel spins, so their net spin is undecided.", "known_error": "Against 60 measured levels of pairs, most of them in Si and none a deep one in an oxide, this method's HSE06 missed by 0.09 eV on average and by at most 0.42, so close levels or spins may be in the wrong order, and 14 of the 60 came out metastable or at or beyond a band's edge. Against 18 measured binding energies HSE06 missed by 0.21 eV on average and by at most 0.74, nearly always binding too strongly. Other functionals' values weren't checked against measurements. Levels in wide-gap oxides and nitrides are probably less sure, since they move with the share of exact exchange. The large cell moved about 95% of r²SCAN's levels and bindings by 0.09 eV or less, though it tends to move a layered host's further. Searching 61 defects again, with three times the random moves, found a lower state in HSE06 for 5 of them, by 0.2 to 0.5 eV, and at 7 of 183 stable charges.", "definitions": "Each charge has the lowest sites, shape and spin that were found for it, so a level may join states on unlike sites. Levels are thermodynamic. Stable charges, structures and unlabelled values are HSE06's. A level at or just beyond an edge is of a localised state, and may lie inside the real gap, above all where HSE06's is too narrow. Another functional's values are for the same charges, from its own valence band, and may lie outside its own gap. They're left out where no such state was obtained in it, or its lowest isn't counted. A state isn't counted if a carrier has over 30% of its weight spread on the far half of the atoms, so shallow, hydrogen-like levels are missing, and such a donor or acceptor shows as charged across the gap. Nor is one in which the host breaks down at an extreme charge, by joining its anions with more holes than the parts bring or by further atoms leaving their sites, though most that have a milder charge's shape do count, as do most pairs with v_O at +2. Such states weren't searched in full. A state's energy is its cell's less the perfect cell's, with its electrons exchanged at the valence band's top and no reservoir for its atoms. Its nearest atoms are in Å from its middle. An atom's moment is the spin in its share of the cell, which can be a neighbour's dangling bond's. A small v is a vacancy.", "notes_with_values_in_HSE06_unless_they_name_another_method": ["Some of these results are doubtful; see the notes after them."], "band_gap_eV": {"HSE06": 3.38, "r2SCAN": 2.22}, "stable_charges_in_HSE06": [1, 0], "charge_transition_levels": [{"transition": "(+1/0)", "above_valence_band_eV": {"HSE06": 3.11}, "below_conduction_band_in_HSE06_eV": 0.28}], "states": [{"method": "HSE06", "charge": 1, "stable_for_fermi_levels_eV": [0.0, 3.11], "net_spin_μB": 0, "structure": "One F lies on a 3-fold site of O, with 3 Ti at 2.12 to 2.14 Å and 5 O at 2.53 to 2.75 Å.", "energy_eV": {"HSE06": -244.23}, "of_which_Kumagai_Oba_correction_eV": 0.005, "nearest_atoms": ["F 0.00 0.00 0.00", "Ti 1.00 1.01 -1.57", "Ti 1.01 1.01 1.58", "Ti -1.51 -1.51 0.00", "O 1.79 1.79 0.00"]}, {"method": "HSE06", "charge": 0, "stable_for_fermi_levels_eV": [3.11, 3.38], "net_spin_μB": 1, "structure": "One F lies on a 3-fold site of O, with 3 Ti at 2.08 to 2.15 Å and 1 O at 2.58 Å. Its largest moments, in μB, are 0.77 on Ti.", "energy_eV": {"HSE06": -241.124}, "of_which_Kumagai_Oba_correction_eV": 0, "nearest_atoms": ["F 0.00 0.00 0.00", "Ti 0.94 0.94 -1.60", "Ti 1.02 1.02 1.54", "Ti -1.52 -1.52 -0.04", "O 1.83 1.83 0.02", "O -0.49 -2.27 1.42", "O -2.27 -0.49 1.42"], "next_state_found": {"method": "HSE06", "higher_by_eV": {"HSE06": 0.08}, "net_spin_μB": 1, "structure": "One F lies on a 3-fold site of O, with 3 Ti at 2.13 to 2.14 Å and 5 O at 2.53 to 2.75 Å. Its largest moments, in μB, are 0.75 on Ti."}}], "search": {"charges_tried": [-1, 0, 1], "r2SCAN_relaxations_in_the_small_cell": 113, "r2SCAN_relaxations_in_the_main_cell": 3, "HSE06_relaxations": 5}, "host_crystal": {"lattice": "relaxed in r²SCAN", "primitive_cell_Å": ["0.0000 0.0000 2.9535", "4.5969 0.0000 0.0000", "0.0000 4.5969 0.0000"], "atoms_Å": ["Ti 0.0000 0.0000 0.0000", "Ti 2.2985 2.2985 1.4767", "O 1.4004 1.4004 0.0000", "O 3.1965 3.1965 0.0000", "O 0.8980 3.6989 1.4767", "O 3.6989 0.8980 1.4767"], "static_permittivity_in_r2SCAN_xx_yy_zz": ["taken as 300, since a polar vibration is very soft", "taken as 300, since a polar vibration is very soft", "taken as 300, since a polar vibration is very soft"], "supercells": {"small": {"atoms": 78, "nearest_image_Å": 9.7}, "main": {"atoms": 144, "nearest_image_Å": 12.8, "matrix": [[3, 0, 2], [-3, 2, 0], [-3, 0, 2]], "k_point": [0.23, -0.23, 0.25]}, "large": {"atoms": 324, "nearest_image_Å": 16.4}}}, "notes_on_the_results": {"notes_with_values_in_HSE06_unless_they_name_another_method": ["This host has a very soft polar vibration, so its defects' energies depend more than most on the cell and the lattice.", "In HSE06 the host traps a hole by itself, 0.20 eV from the band's edge, so a further one that a defect holds no more than 0.05 eV deeper isn't counted.", "In HSE06 the host traps an electron by itself, 0.10 eV from the band's edge, so a further one that a defect holds no more than 0.05 eV deeper isn't counted."]}, "run_times": ["search of many r²SCAN relaxations, four at a time, in the small cell, 3 runs (78 atoms): 395 to 797 s each on 16 vCPUs (AMD EPYC).", "r²SCAN relaxation, in the main cell, 4 runs: 44 to 184 s each on 8 vCPUs (AMD EPYC).", "HSE06 band edges, in the primitive cell (6 atoms): 9 s on 32 vCPUs (AMD EPYC).", "r²SCAN band edges, in the primitive cell, 2 runs (6 atoms): 6 to 11 s each on 32 vCPUs (AMD EPYC).", "HSE06 relaxation, in the main cell, 6 runs: 6 to 25 s each on one H100.", "r²SCAN relaxation, in the large cell: 66 s on 32 vCPUs (AMD EPYC).", "r²SCAN relaxation, in the large cell: 9 s on one H100."]}